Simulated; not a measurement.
{"formula": "ZnGa2S4", "space_group": "I-4", "property": "surface energy and band edges", "of": {"face": "(1 0 3)", "terminations": ["S, with Ga at 0.41 Å, S at 0.84 Å and Ga at 1.13 Å beneath it as cut", "S, with Zn at 0.38 Å, S at 0.79 Å and Ga at 1.11 Å beneath it as cut"]}, "method": {"name": "r²SCAN on a slab", "program": "dft"}, "notes": ["The cut breaks 5.9 Ga–S (2.28 to 2.29 Å) and 2.0 Zn–S (2.34 Å) bonds per nm², for the two new faces together.", "The slab's two sides differ, so its energy and stress are their means, and any pair of numbers is in the order of the terminations.", "The slab is bare and stoichiometric. A learned potential (PET-OMat) chose its cut.", "The remaining notes are on the crystal's structure and ground state.", "The gap in r²SCAN is typically 20 to 30% too narrow, by our tests."], "caution": "Some of these results are doubtful; see the notes after them.", "structure": {"cell": {"a": 5.311, "c": 10.399}, "sites": [["Zn", "2a", 0, 0, 0], ["Ga", "2b", 0, 0, 0.5], ["Ga", "2c", 0, 0.5, 0.25], ["S", "8g", 0.241, 0.2503, 0.6301]], "relaxed_in": "r²SCAN", "starting_structure": "a calculated one from the Materials Project", "slab": {"atoms": 42, "thickness_A": 17.4, "surface_cell": {"a": 5.31, "b": 9.88, "gamma": 105.6}}}, "values": {"mean_surface_energy_J_per_m2": null, "ionisation_energy_eV": null, "electron_affinity_eV": null}, "ground_state": {"method": "r²SCAN", "program": "dft", "energy_above_hull_meV_per_atom": 0, "magnetic_order": "none"}, "notes_on_the_results": {"notes": ["As cut, the slab has an electric field inside, from a polar cut or from charge that passes between its sides, and it wasn't relaxed. Another termination of this face needn't have one. Such a field tilts a slab's levels, and makes its energy depend on its thickness. So its figures are unreliable, and none is given as a value."], "on_the_method": {"known_error": "None applies, since it gives no value."}}, "run_times": {"this_property": ["The learned potential PET-OMat, first guess at the structure, which DFT may not use (7 atoms): 18 s on 4 vCPUs (AMD EPYC).", "The learned potential PET-OMat, screening and relaxations of candidate slabs, 4 runs (at most 128 atoms): from 50 s (1 face) to 4.3 min (13 faces) on 16 vCPUs (AMD EPYC), summing to 7.6 min.", "r²SCAN single point, 17 runs: from 15 s (56 atoms, 2 k-points, cell with vacuum) to 3.1 min (42 atoms, 81 k-points, cell with vacuum) on 16 vCPUs (AMD EPYC), summing to 15 min.", "r²SCAN single point, 8 runs: from 9 s (7 atoms, 112 k-points) to 41 s (28 atoms, 8 k-points, cell with vacuum) on 4 vCPUs (AMD EPYC), summing to 2.6 min.", "r²SCAN relaxation in a fixed cell, 6 runs (cell with vacuum): from 19 s (28 atoms, 8 k-points, 4 steps) to 86 s (84 atoms, 6 k-points, 6 steps) on 16 vCPUs (AMD EPYC), summing to 4.7 min.", "r²SCAN single point with band energies, 3 runs (cell with vacuum): from 49 s (42 atoms, 8 k-points, bands at 18 k-points) to 2.6 min (84 atoms, 6 k-points, bands at 14 k-points) on 16 vCPUs (AMD EPYC), summing to 6.0 min.", "r²SCAN single point with band energies, 2 runs (7 atoms, bands at 1 k-point): 7 s (75 k-points) and 7 s (4×4×4 k-mesh) on 4 vCPUs (AMD EPYC).", "HSE06 single point with band energies (7 atoms, 75 k-points, bands at 3 k-points): 18 s on 16 vCPUs (AMD EPYC).", "HSE06 single point, 3 runs (cell with vacuum): from 5.9 min (56 atoms, 2 k-points) to 30 min (56 atoms, 4 k-points) on 16 vCPUs (AMD EPYC), summing to 43 min.", "Together these used 21 vCPU-hours.", "These runs were for 6 cuts of its faces together."]}}